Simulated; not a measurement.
{"formula": "Tl3Cr2PuSe6", "space_group": "C2/m", "property": "Bader charges", "method": {"name": "r²SCAN+rVV10, with Bader's analysis of the density", "program": "our DFT code", "known_error": "In our tests on over 100 crystals, our DFT code's and VASP's mean charges of an element differed by 0.01 e in the median, and by about 0.3 e at most, in perchlorates, where our DFT code's match a calculation with all the electrons."}, "notes": ["A Bader charge is not an oxidation state: in a salt it's usually smaller, and in an alloy it also counts how the atoms share the space.", "Our own script averages the atoms' charges, and gives any maximum of the density on a bond between two like atoms of a non-metal or metalloid to those atoms.", "Electrons between the atoms, as in an electride, count as an atom's unless the density has a maximum there.", "The values leave out spin–orbit coupling.", "The remaining notes are on the crystal's structure and ground state.", "A partly filled 5f shell has several states in r²SCAN, and a calculation can end in one that is up to 0.1 eV per atom above the lowest, with another gap and another ranking of the magnetic orders.", "r²SCAN puts the filled 5f levels of plutonium too high and the empty ones too low, which can close a gap, and then makes its magnetic order unreliable.", "Without a U, r²SCAN+rVV10 can turn an insulating sulfide or selenide with moments into a metal, as r²SCAN did GaV₄S₈ in our tests, though most such metals had no gap in HSE06 either.", "r²SCAN+rVV10 can give a metal moments that are too large, or that the real one lacks, and can choose the wrong order."], "caution": "The crystal's structure or ground state is in some doubt; see the notes after the results.", "structure": {"cell": {"a": 6.792, "b": 11.563, "c": 7.969, "beta": 106.14}, "sites": [["Tl", "2a", 0, 0, 0], ["Tl", "4g", 0, 0.3465, 0], ["Cr", "4h", 0, 0.1677, 0.5], ["Pu", "2d", 0, 0.5, 0.5], ["Se", "4i", 0.1957, 0, 0.6826], ["Se", "8j", 0.2499, 0.3176, 0.6965]], "relaxed_in": "r²SCAN+rVV10", "starting_structure": "a calculated one from the Alexandria database"}, "values": {"mean_charges_e": {"Tl": 0.54, "Cr": 1.25, "Pu": 1.69, "Se": -0.97}, "mean_basin_volumes_Å3": {"Tl": 28.8, "Cr": 11.3, "Pu": 20.8, "Se": 28.5}}, "ground_state": {"method": "r²SCAN+rVV10", "program": "our DFT code", "energy_above_hull_meV_per_atom": 36, "magnetic_order": "ferromagnetic"}, "notes_on_the_results": {"notes": ["The remaining notes are on the crystal's structure and ground state.", "The ground state's moments on plutonium are the spins alone, without the orbital moments that spin–orbit coupling brings. The real moments on plutonium, and their order, may be quite different, or they may vanish.", "Spin–orbit coupling takes the ground state's density of states at the Fermi level from 0.08 to 0.36 per eV per atom."]}, "run_times": {"this_property": ["Our DFT code, r²SCAN+rVV10 single point with Bader charges (12 atoms, 360 k-points, spin-polarised): 4.6 min on 16 vCPUs (Intel Xeon)."]}}